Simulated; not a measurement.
{"formula": "Mg3NiRh2Sn3", "space_group": "P-62m", "property": "orbital make-up of the electronic states", "method": {"name": "r²SCAN, with Löwdin's projections of the states", "program": "our DFT code", "known_error": "In our tests on 61 crystals, our DFT code and VASP agreed within 0.05 eV on a centre and 1 point on a share nine times in ten, but another choice of orbitals often changes a share by 10 to 60% of itself, and typically moves a centre by 0.1 eV, or by 0.3 for an early metal's d and 0.7 for a metal's p."}, "notes": ["Our DFT code projects the states on free atoms' orbitals, made orthogonal by Löwdin's method, and our own script averages over energy, so counts and shares are approximate.", "A shell's centre is the mean energy of the middle 80% of its filled states, over all its element's atoms, and its marks are the means around their 10% and 90% points. Its count includes its share of the bonds, so a formally empty shell has one too.", "Energies are from the Fermi level, and states are counted down to −12 eV, or −17 for Sn 5s and Sn 5p. A shell may have gaps between its marks, so its centre is a mean and needn't be a level. Weight in a distant band can pull a mark far out, and the centre too.", "Densities of states are of both spins, and are converged to about 5%, except beside narrow peaks and in dips. Those at the Fermi level are averaged over about 0.1 eV, so beside a steep edge they take in its tail.", "The rest of the states lies in shells that aren't named, such as most elements' outer s, or in no orbital, as between the atoms. Most metals' empty p shells aren't projected on, so their neighbours' counts and shares take in part of that weight.", "These states are calculated without spin–orbit coupling, which would split Sn 5p."], "structure": {"cell": {"a": 7.422, "c": 3.311}, "sites": [["Mg", "3f", 0.3895, 0, 0], ["Ni", "1a", 0, 0, 0], ["Rh", "2d", "1/3", "2/3", 0.5], ["Sn", "3g", 0.7249, 0, 0.5]], "relaxed_in": "r²SCAN", "starting_structure": "a calculated one from the Alexandria database"}, "values": {"filled_shells": {"Ni 3d": {"electrons_per_atom": 9.0, "centre_eV": -2.06, "lower_mark_eV": -3.3, "upper_mark_eV": -1.1}, "Rh 4d": {"electrons_per_atom": 8.7, "centre_eV": -2.2, "lower_mark_eV": -3.7, "upper_mark_eV": -1.0}, "Sn 5s": {"electrons_per_atom": 1.6, "centre_eV": -7.72, "lower_mark_eV": -10.0, "upper_mark_eV": -2.6}, "Sn 5p": {"electrons_per_atom": 3.1, "centre_eV": -3.47, "lower_mark_eV": -6.6, "upper_mark_eV": -0.7}}, "states_at_the_fermi_level_per_eV_per_atom": 0.37, "mean_states_per_eV_per_atom_in_ranges_from_the_fermi_level": {"−1.5 to 0 eV": 0.63, "−0.3 to 0 eV": 0.44, "0 to 0.3 eV": 0.39, "0 to 1.5 eV": 0.33}, "shares_at_the_fermi_level_percent": {"Sn 5p": 33, "Rh 4d": 30, "Ni 3d": 12, "Sn 5s": 6, "the rest": 19}, "states_at_the_fermi_level_per_eV_per_atom_of_its_element": {"Ni 3d": 0.4, "Rh 4d": 0.5, "Sn 5s": 0.07, "Sn 5p": 0.36}}, "ground_state": {"method": "r²SCAN", "program": "our DFT code", "energy_above_hull_meV_per_atom": 46, "magnetic_order": "none"}, "notes_on_the_results": {"notes": ["Within 1.5 eV of the Fermi level the density of states, per eV and atom and averaged over about 0.1 eV, is highest (1.31) at the lower end of that range. Within 1.5 eV of the Fermi level it is lowest (0.24) at +1.30 eV."]}, "run_times": {"this_property": ["Our DFT code, r²SCAN single point with density of states (9 atoms, 396 k-points, 2,000-point k-mesh for the density of states): 24 s on 16 vCPUs (AMD EPYC)."]}}